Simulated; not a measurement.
{"material": "amorphous Si₀.₇B₀.₃O₁.₈₅ on monolayer WSe₂", "family": "amorphous insulators on monolayer channels", "design": {"channel": "WSe2", "host": "Si", "guest": "B", "share": 0.3, "nitrogen": 0}, "what": "one cell of amorphous Si₀.₇B₀.₃O₁.₈₅", "formula": "B12O74Si28", "method": "Quenched from the melt with the learned potential PET-MAD, which also gave the vibrations, and relaxed with its cell in r²SCAN (our DFT code). The gap with vibrations is from one snapshot, so its difference from the gap at rest is noisy. A gap is at Γ. It passes over one filled level for every 20 anions, and up to as many empty ones that are spread over fewer than ten atoms. The optical permittivity is from r²SCAN in VASP.", "check_against_measurements": {"summary": "This method failed its check, against 20 barriers for holes by photoemission on MoS₂ and WS₂ of one or more layers. A change of insulator was 1.31 eV off (root mean square), where 0.5 was allowed and predicting no change gives 1.28. The values were 1.0 eV off, and the worst, one each of TiO₂ and ZnO, 2.5 eV. Three changes of channel on silica were 0.95 eV off, against 0.57. Six conduction edges by internal photoemission were from 0.4 eV too low to 1.4 eV too high. These figures are from before hydrogen was tethered to the anions in the melt. The channel's gap, which the barrier for electrons subtracts, is unchecked, as are the density, the permittivity and the bonds.", "properties": {}}, "caveats": ["By our own rule, a cell is partly crystallised if its cations' strongest Bragg peak is over half a perfect crystal's. Glassy ones have 0.15 to 0.4 of it, and some lie between.", "The hybrid's gaps of these glasses can miss those of real films by about 2 eV either way. Silica's is 9.9 eV against a measured 8.9 (Afanas'ev and Stesmans, 2000)."], "quench_ps": 13.8, "partly_crystallised": false, "density_g_cm3": 2.059, "optical_permittivity_zz": 2.053, "gap_ev": {"r2scan": 6.415, "hse06": 7.539, "dielectric_dependent_pbe0": 10.766, "dielectric_dependent_pbe0_with_vibrations": 10.417}, "cations": {"B": {"anions_around": 2.917, "median_bond_angstrom": 1.367}, "Si": {"anions_around": 4.0, "median_bond_angstrom": 1.619}}, "largest_force_left_ev_angstrom": 0.027, "structure_from_learned_potential": {"lattice_angstrom": [[11.899, 0.0, 0.0], [0.0, 11.899, 0.0], [0.0, 0.0, 11.899]], "sites_fractional": [["B", 0.0371, 0.4042, 0.9227], ["O", 0.6576, 0.2269, 0.1774], ["O", 0.673, 0.5802, 0.1324], ["O", 0.173, 0.5779, 0.1693], ["O", 0.23, 0.0615, 0.7141], ["O", 0.3879, 0.9417, 0.6847], ["B", 0.0372, 0.7327, 0.9752], ["B", 0.6179, 0.2562, 0.8411], ["O", 0.6615, 0.5446, 0.7197], ["Si", 0.5663, 0.1324, 0.425], ["O", 0.328, 0.6282, 0.0199], ["O", 0.982, 0.2456, 0.661], ["Si", 0.5767, 0.2055, 0.0702], ["Si", 0.421, 0.8321, 0.7589], ["O", 0.8287, 0.1895, 0.2782], ["O", 0.3845, 0.6389, 0.2243], ["O", 0.4639, 0.2773, 0.0848], ["Si", 0.823, 0.8266, 0.9345], ["O", 0.6749, 0.749, 0.6287], ["O", 0.9161, 0.9627, 0.1387], ["Si", 0.3058, 0.5664, 0.1391], ["B", 0.0259, 0.9019, 0.7222], ["O", 0.722, 0.4817, 0.2972], ["O", 0.4973, 0.8275, 0.292], ["B", 0.474, 0.0485, 0.9738], ["Si", 0.7275, 0.6224, 0.629], ["O", 0.9989, 0.6553, 0.0509], ["O", 0.9581, 0.8039, 0.9303], ["O", 0.8571, 0.6343, 0.6645], ["O", 0.2448, 0.2494, 0.0429], ["O", 0.3863, 0.3308, 0.5203], ["O", 0.9363, 0.1933, 0.4759], ["O", 0.8291, 0.0088, 0.4135], ["O", 0.0065, 0.0172, 0.7304], ["Si", 0.3019, 0.2327, 0.5671], ["Si", 0.5681, 0.4459, 0.7139], ["O", 0.3321, 0.8417, 0.1545], ["O", 0.0737, 0.4419, 0.6152], ["O", 0.1392, 0.0922, 0.9072], ["Si", 0.0689, 0.545, 0.0904], ["Si", 0.2735, 0.6961, 0.9146], ["O", 0.5869, 0.368, 0.6042], ["Si", 0.132, 0.02, 0.7936], ["O", 0.246, 0.1777, 0.4535], ["O", 0.2563, 0.5707, 0.6041], ["O", 0.5329, 0.071, 0.0642], ["Si", 0.3387, 0.2984, 0.1321], ["B", 0.8982, 0.4215, 0.0787], ["O", 0.4447, 0.5031, 0.7065], ["O", 0.7045, 0.7897, 0.2158], ["B", 0.7213, 0.9813, 0.3927], ["Si", 0.6648, 0.7134, 0.1089], ["Si", 0.3503, 0.6002, 0.6992], ["Si", 0.6248, 0.7936, 0.3273], ["O", 0.2727, 0.0185, 0.2932], ["Si", 0.436, 0.7614, 0.1891], ["O", 0.0454, 0.6495, 0.5363], ["O", 0.6995, 0.9725, 0.6853], ["Si", 0.1843, 0.1275, 0.0304], ["Si", 0.6736, 0.8461, 0.7259], ["B", 0.8347, 0.0084, 0.0718], ["O", 0.2798, 0.604, 0.8151], ["Si", 0.3189, 0.1344, 0.3462], ["O", 0.4054, 0.7225, 0.6768], ["O", 0.1249, 0.881, 0.7814], ["O", 0.1489, 0.7375, 0.9503], ["O", 0.7856, 0.108, 0.0971], ["O", 0.7496, 0.7401, 0.0084], ["O", 0.5333, 0.476, 0.4215], ["O", 0.2074, 0.2799, 0.6532], ["O", 0.7998, 0.9541, 0.9782], ["O", 0.6118, 0.6679, 0.37], ["O", 0.3483, 0.8037, 0.8726], ["O", 0.6836, 0.8758, 0.4162], ["O", 0.068, 0.6317, 0.7329], ["O", 0.8085, 0.1567, 0.6252], ["Si", 0.65, 0.5426, 0.3975], ["O", 0.7251, 0.5561, 0.5099], ["O", 0.6347, 0.2284, 0.9513], ["Si", 0.6881, 0.1046, 0.6579], ["Si", 0.1216, 0.5681, 0.6197], ["O", 0.3309, 0.4331, 0.1438], ["O", 0.932, 0.3829, 0.9729], ["O", 0.0123, 0.0661, 0.3128], ["O", 0.6036, 0.106, 0.5518], ["O", 0.5319, 0.7446, 0.0912], ["O", 0.6388, 0.178, 0.7605], ["O", 0.5738, 0.2665, 0.4083], ["O", 0.1222, 0.9153, 0.1823], ["O", 0.3227, 0.2331, 0.2511], ["O", 0.7754, 0.8148, 0.8098], ["O", 0.2744, 0.0343, 0.0737], ["B", 0.7303, 0.4944, 0.183], ["Si", 0.9004, 0.1176, 0.3702], ["O", 0.5535, 0.8411, 0.7901], ["O", 0.9655, 0.8286, 0.6607], ["O", 0.0747, 0.121, 0.1117], ["O", 0.7891, 0.4215, 0.1135], ["Si", 0.0304, 0.0162, 0.1883], ["O", 0.0706, 0.3568, 0.8233], ["Si", 0.2547, 0.9489, 0.1783], ["B", 0.9088, 0.1966, 0.5883], ["Si", 0.9763, 0.6938, 0.6495], ["B", 0.3376, 0.0444, 0.6795], ["O", 0.4234, 0.0394, 0.8849], ["O", 0.4409, 0.0978, 0.3921], ["O", 0.3818, 0.1366, 0.6256], ["O", 0.6494, 0.0589, 0.3454], ["B", 0.7595, 0.1739, 0.1882], ["O", 0.9769, 0.4656, 0.1517], ["O", 0.1093, 0.4762, 0.9777], ["Si", 0.0843, 0.3291, 0.6895], ["Si", 0.5159, 0.3596, 0.4887], ["O", 0.5804, 0.363, 0.8206]]}, "structure_after_r2scan": {"lattice_angstrom": [[11.893, 0.075, 0.217], [0.075, 11.905, -0.321], [0.217, -0.321, 11.973]], "sites_fractional": [["B", 0.0397, 0.4016, 0.9239], ["O", 0.6539, 0.225, 0.1753], ["O", 0.6691, 0.5585, 0.128], ["O", 0.1625, 0.586, 0.171], ["O", 0.2168, 0.06, 0.7019], ["O", 0.3749, 0.9349, 0.6886], ["B", 0.0286, 0.7318, 0.9747], ["B", 0.6222, 0.27, 0.8419], ["O", 0.6593, 0.558, 0.7202], ["Si", 0.5747, 0.1315, 0.4234], ["O", 0.3183, 0.6342, 0.0216], ["O", 0.9899, 0.2379, 0.6568], ["Si", 0.5811, 0.2131, 0.0638], ["Si", 0.4131, 0.831, 0.761], ["O", 0.8173, 0.1903, 0.2826], ["O", 0.373, 0.6494, 0.2247], ["O", 0.4684, 0.2879, 0.0837], ["Si", 0.8113, 0.8095, 0.9354], ["O", 0.6751, 0.7562, 0.628], ["O", 0.929, 0.961, 0.1294], ["Si", 0.2964, 0.5753, 0.1394], ["B", 0.0238, 0.8996, 0.7343], ["O", 0.7175, 0.477, 0.2969], ["O", 0.5033, 0.8261, 0.2881], ["B", 0.4707, 0.067, 0.9554], ["Si", 0.7269, 0.6292, 0.6279], ["O", 0.9921, 0.6617, 0.0549], ["O", 0.9472, 0.7895, 0.9213], ["O", 0.856, 0.6363, 0.6616], ["O", 0.2507, 0.2525, 0.0478], ["O", 0.4029, 0.3208, 0.5331], ["O", 0.9224, 0.2016, 0.476], ["O", 0.8286, 0.0103, 0.4096], ["O", 0.9991, 0.0147, 0.7497], ["Si", 0.31, 0.2283, 0.5687], ["Si", 0.5737, 0.4535, 0.7184], ["O", 0.3453, 0.8503, 0.148], ["O", 0.075, 0.4342, 0.6155], ["O", 0.148, 0.0985, 0.9071], ["Si", 0.0608, 0.5522, 0.0918], ["Si", 0.2672, 0.7, 0.9185], ["O", 0.6012, 0.3717, 0.6087], ["Si", 0.1293, 0.0222, 0.7955], ["O", 0.2518, 0.1878, 0.4518], ["O", 0.2585, 0.5607, 0.6084], ["O", 0.535, 0.0811, 0.0415], ["Si", 0.3418, 0.3079, 0.1338], ["B", 0.8996, 0.414, 0.0811], ["O", 0.4463, 0.5011, 0.7109], ["O", 0.7075, 0.7657, 0.2087], ["B", 0.7246, 0.9744, 0.3858], ["Si", 0.6639, 0.6897, 0.1019], ["Si", 0.3492, 0.5958, 0.7023], ["Si", 0.6274, 0.784, 0.3217], ["O", 0.2831, 0.0326, 0.284], ["Si", 0.4378, 0.762, 0.1869], ["O", 0.0523, 0.6408, 0.5403], ["O", 0.6929, 0.9778, 0.6907], ["Si", 0.1924, 0.1308, 0.0301], ["Si", 0.6672, 0.8533, 0.7295], ["B", 0.835, 0.9964, 0.0792], ["O", 0.2755, 0.6047, 0.8178], ["Si", 0.3278, 0.1479, 0.3413], ["O", 0.4035, 0.7168, 0.6798], ["O", 0.1262, 0.8825, 0.7853], ["O", 0.1408, 0.743, 0.9524], ["O", 0.7879, 0.0999, 0.1014], ["O", 0.7444, 0.7102, 0.9948], ["O", 0.5345, 0.4733, 0.4337], ["O", 0.2155, 0.2797, 0.6578], ["O", 0.7839, 0.9278, 0.0041], ["O", 0.6039, 0.6647, 0.3717], ["O", 0.3424, 0.8059, 0.8774], ["O", 0.6929, 0.8678, 0.4056], ["O", 0.0635, 0.6274, 0.7355], ["O", 0.8117, 0.1542, 0.6351], ["Si", 0.6467, 0.5424, 0.4004], ["O", 0.7247, 0.5619, 0.5071], ["O", 0.6441, 0.2442, 0.9496], ["Si", 0.6868, 0.1074, 0.6582], ["Si", 0.1229, 0.5599, 0.6222], ["O", 0.3257, 0.4426, 0.1438], ["O", 0.9389, 0.3713, 0.9767], ["O", 0.0081, 0.0746, 0.3083], ["O", 0.6105, 0.104, 0.5483], ["O", 0.5329, 0.7269, 0.0885], ["O", 0.631, 0.1881, 0.7583], ["O", 0.5944, 0.2645, 0.4138], ["O", 0.1324, 0.9226, 0.1802], ["O", 0.3303, 0.2472, 0.2525], ["O", 0.7628, 0.8201, 0.8141], ["O", 0.2815, 0.0358, 0.0658], ["B", 0.7271, 0.4799, 0.1832], ["Si", 0.8927, 0.1225, 0.3689], ["O", 0.5439, 0.849, 0.7909], ["O", 0.9673, 0.8253, 0.6698], ["O", 0.0819, 0.1246, 0.1131], ["O", 0.7912, 0.4023, 0.1175], ["Si", 0.0364, 0.0209, 0.1845], ["O", 0.0736, 0.3558, 0.8216], ["Si", 0.264, 0.957, 0.1715], ["B", 0.9075, 0.1971, 0.5901], ["Si", 0.9778, 0.6903, 0.6525], ["B", 0.3275, 0.0377, 0.6739], ["O", 0.4141, 0.0671, 0.8723], ["O", 0.4484, 0.1123, 0.3861], ["O", 0.3784, 0.1223, 0.6184], ["O", 0.6497, 0.0466, 0.3396], ["B", 0.7553, 0.1716, 0.1899], ["O", 0.9688, 0.4742, 0.1515], ["O", 0.1058, 0.4801, 0.9777], ["Si", 0.088, 0.3247, 0.6883], ["Si", 0.5293, 0.357, 0.4972], ["O", 0.5902, 0.3787, 0.8256]]}, "run_times": ["r²SCAN and HSE06 on the channel in our DFT code, 2 runs (3 to 12 atoms): 24 to 45 s each on 16 vCPUs (AMD EPYC, Intel Xeon).", "melt, quench and vibrations of the glass with PET-MAD, 6 runs (114 atoms): 1,410 to 1,624 s each on 4 vCPUs (Intel Xeon).", "r²SCAN relaxation of the glass in our DFT code, 6 runs (114 atoms): 111 to 487 s each on 16 vCPUs (AMD EPYC, Intel Xeon).", "levels of the glass in our DFT code, once with HSE06 and twice with dielectric-dependent PBE0, 6 runs (114 atoms): 190 to 343 s each on 16 vCPUs (AMD EPYC).", "melt and quench of the film with PET-MAD, 16 runs (146 atoms): 2,029 to 3,299 s each on 4 vCPUs (AMD EPYC).", "relaxation of the sheet on the film with PET-MAD and D3, 16 runs (182 atoms): 322 to 1,166 s each on 4 vCPUs (AMD EPYC, Intel Xeon).", "r²SCAN+rVV10 relaxation of the stack in our DFT code, 16 runs (182 atoms): 78 to 187 s each on 16 vCPUs (AMD EPYC, Intel Xeon)."]}